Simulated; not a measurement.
{"film": "amorphous In–Zn oxide (In:Zn = 1:2)", "defect": "an oxygen vacancy", "method": "Plane-wave PAW DFT in VASP 6.6.1, with the potentials In_d, Ga_d_GW, Zn, O and H, at 450 eV, in a periodic amorphous cell of about 72 metal atoms, made self-consistent at the one k-point (¼, ¼, ¼). Each run begins with a rough one in PBEsol, which in a charged cell gives a BRMIX warning, as it starts from neutral atoms. Every run is a single point at a structure that r²SCAN relaxed in our DFT code, in a cell that a learned potential had quenched. A defect's structure is a minimum from a search about one site. It needn't be the lowest there, nor its charge the stable one. The cell has one defect for about 100 O, and a uniform background cancels any charge. Its O are matched to the perfect film's by the least movement, which also names any vacant site, and a distance from the defect is from the nearest of that site and its H. r²SCAN and LAK are meta-GGAs, and HSE06 is a screened hybrid. A shift is a core electron's binding energy, as XPS sees it, less its element's mean in the perfect cell. An initial-state shift has no hole, and is that of the depth of r²SCAN's 1s level, for the metals too. A shift with the hole comes from the cost in total energy of taking an electron from one atom's O 1s, In 3d, Ga 2p or Zn 2p shell and out of the cell, while the valence electrons relax, without spin, and the atoms and the other core electrons are held. That cost less the 1s level's depth is set against its mean over eight O, or two atoms of that metal, drawn at random from the perfect cell, and the difference is added to the initial-state shift. A defect's cell is aligned with the perfect one on the levels of the half of the atoms that lie furthest from the defect. The atoms described are any hydroxyl's O, the nearest metal to any H on metal and, where electrons are trapped, the nearby metal or pair of metals whose spheres gain most s electrons in r²SCAN. Beside an H, those must also match the metals that hold the electrons in our DFT code. If that leaves no O or no metal, the most changed one is added, which is that within 4 Å whose 1s level the defect moves most, up or down. In, Ga and Zn count as bonded to O within 2.65, 2.35 and 2.5 Å, and to H within 2.45, 2.2 and 2.25, and H to O within 1.3.", "film's_making": "The film is modelled by 7 cubic, periodic and stoichiometric cells of 156 atoms, with no surface and no hydrogen of their own. A learned potential cooled each from a melt, at 10 K/ps from 1,900 to 700 K, at no pressure. 1 more of this film's cells was dropped for beginning to crystallise. r²SCAN relaxed the cells to zero pressure, though a cube keeps a shear stress of about 1 GPa, and aged them: it put a vacancy (neutral, and +2) or a proton at each O, or a hydride beside each metal atom, relaxed, undid that and relaxed again, and kept any form that was over 0.04 eV lower with no O–O or metal–metal bond. A wider search can still find lower ones. A sputtered or ALD film isn't made so, and its structure may differ.", "known_errors": "An initial-state shift can have the wrong sign beside a defect: in our first 450 or so defects, r²SCAN's hole added 0.4 to 1.0 eV at a hydroxyl, and took 0.3 to 1.0 eV from a metal with trapped electrons, 0.2 ± 0.1 from a hydride's metal and 0.1 ± 0.2 from an O beside a vacancy. Beside a charged defect that was alone, with no free carriers, the shifts would be roughly 0.2 eV higher for each positive charge and lower for each negative one, which can be 100% of them, and that isn't added. The few drawn atoms leave the zero of the shifts with a hole unsure by about 0.04 eV, or 8% of a shift of 0.5 eV. In five defects' cells, a cutoff of 600 eV or four k-points moved r²SCAN's shifts by at most 0.01 eV, or 2% of their mean size. Between gases, such shifts were within about 5% of those of PySCF with all electrons, though each metal had only two or three gases. No larger cell was tried, and no second code has repeated a film.", "lab_check": "Against hydroxyls' measured O 1s shifts in eight crystalline hydroxides and oxyhydroxides, r²SCAN's were 14% (0.16 eV) off on average, mostly too small, which passes our bar of 25%. LAK's and HSE06's were 12% off. In amorphous InGaZnO₄, ZnGa₂O₄ and ZnAl₂O₄, seven separations of O 1s from a metal's line, less the same in that metal's own oxide, were 92% (0.23 eV) off in r²SCAN, which misses that bar, though the sources themselves scatter by 0.1 to 0.3 eV. The shifts of metal–metal bonds in GaSe and InSe had the right sign and were 33% too small, but are too few for a test. No shift at a vacancy or a hydride was checked.", "series": "XPS shifts: oxygen vacancies in amorphous In–Zn oxide (In:Zn = 1:2)", "cell": {"name": "cell 4, site 102", "atoms_with_no_defect": "In24 Zn48 O84", "side_Å": 12.48, "film's_density_g/cm³": 6.17}, "charge": "0", "metals_about_the_vacant_site_in_the_perfect_film": "Zn5", "atoms_within_4_Å_of_the_defect_or_described_below,_by_their_numbers_in_this_cell,_xyz_in_Å": "the vacant site: 0.00 0.00 0.00; Zn 53: -1.57 -0.48 -0.51; Zn 40: 0.44 -1.77 0.14; Zn 58: -0.59 -0.16 1.94; Zn 26: 2.05 0.44 0.32; O 132: 1.43 0.75 -1.63; Zn 31: 0.04 2.00 -1.43; O 152: 1.39 -0.30 2.05; O 87: -2.56 1.08 0.04; O 134: -1.35 -0.65 -2.53; O 128: 0.19 3.14 0.16; O 79: -1.09 1.56 2.65; In 5: 0.68 -0.90 -3.08; O 136: 2.25 -2.41 0.23; O 124: -1.37 -1.89 2.34; O 109: -2.64 -2.21 -0.46; In 16: -1.76 2.88 1.11; O 147: -0.16 -3.64 0.13; O 106: -1.46 2.42 -2.48; O 148: 2.91 1.83 1.53; O 100: 3.89 0.07 -0.42", "about_this_form": ["In r²SCAN this form's highest filled level lies over the conduction edge or within 0.3 eV of it, so in a larger cell the band may take its electrons."], "atoms": [{"line": "O 1s of atom 132", "is": "the most changed O within 4 Å", "neighbours_(and_how_many_O_each_metal_has)": "Zn at 1.89 Å (3 O), Zn at 2.07 Å (4 O), In at 2.29 Å (6 O), In at 2.32 Å (5 O)", "from_the_defect_Å": 2.3, "in_the_perfect_film": "Zn at 1.90 Å (4 O), Zn at 2.07 Å (4 O), In at 2.24 Å (5 O), In at 2.26 Å (6 O)", "moved_from_there_Å": 0.79, "initial-state_shift_in_r²SCAN_eV": 0.26, "of_which_the_change_from_the_perfect_film_eV": 0.38, "shift_with_the_hole_eV": {"r²SCAN": 0.05, "LAK": 0.03, "HSE06": 0.01}}, {"line": "Zn 2p of atom 40", "is": "a metal with a share of the trapped electrons", "neighbours": "O at 1.93 and 1.97 Å; nearest metal Zn at 2.47 Å", "from_the_defect_Å": 1.83, "in_the_perfect_film": "O at 1.91, 1.91 and 1.93 Å; nearest metal Zn at 2.77 Å", "moved_from_there_Å": 0.11, "s_electrons_gained_in_r²SCAN": 0.09, "initial-state_shift_in_r²SCAN_eV": 1.04, "of_which_the_change_from_the_perfect_film_eV": 0.29, "shift_with_the_hole_eV": {"r²SCAN": 0.13, "LAK": 0.08, "HSE06": 0.04}}, {"line": "Zn 2p of atom 53", "is": "a metal with a share of the trapped electrons", "neighbours": "O at 1.94, 2.03 and 2.03 Å; nearest metal Zn at 2.47 Å", "from_the_defect_Å": 1.72, "in_the_perfect_film": "O at 1.92, 1.97, 2.00 and 2.07 Å; nearest metal Zn at 2.89 Å", "moved_from_there_Å": 0.45, "s_electrons_gained_in_r²SCAN": 0.07, "initial-state_shift_in_r²SCAN_eV": 0.66, "of_which_the_change_from_the_perfect_film_eV": 0.38, "shift_with_the_hole_eV": {"r²SCAN": -0.1, "LAK": -0.17, "HSE06": -0.18}}], "other_atoms_within_4_Å": {"columns": "the atom (and its neighbours), its distance from the defect in Å, its initial-state shift in r²SCAN, and the change in that from the perfect film, in eV", "rows": ["Zn 58 (3 O, was 4 O) 2.04 0.56 0.31", "Zn 26 (4 O) 2.12 0.38 0.04", "Zn 31 (3 O, was 4 O) 2.46 0.60 0.48", "O 152 (InZn3) 2.50 0.05 0.24", "O 87 (In2Zn2) 2.78 -0.07 -0.15", "O 134 (In3Zn) 2.94 0.11 -0.13", "O 128 (InZn3) 3.15 0.26 -0.03", "O 79 (In2Zn2) 3.26 -0.16 -0.28", "In 5 (5 O) 3.28 0.02 0.00", "O 136 (InZn4, was InZn3) 3.31 -0.49 -0.02", "O 124 (Zn4) 3.31 -0.26 -0.10", "O 109 (In2Zn2) 3.47 -0.12 -0.24", "In 16 (6 O, was 5 O) 3.55 -0.14 -0.37", "O 147 (InZn3) 3.65 -0.33 -0.25", "O 106 (InZn2) 3.76 -0.40 0.13", "O 148 (In2Zn2) 3.76 -0.34 0.00", "O 100 (In2Zn2) 3.92 0.04 -0.20"]}, "initial-state_shifts_in_r²SCAN_of_the_cell's_83_O": {"mean_change_from_the_perfect_film_of_the_13_within_4_Å_eV": -0.05, "greatest_eV": {"here": 0.55, "at_the_same_sites_in_the_perfect_film": 0.54}, "number_over_+0.8_eV": {"here": 0, "at_the_same_sites_in_the_perfect_film": 0}}, "mean_seconds_for_one_hole_on_16_vCPUs,_with_the_last_two_starting_from_r²SCAN's_orbitals": {"the start in PBEsol": 205, "r²SCAN": 387, "LAK": 373, "HSE06": 1864}, "run_times": ["r²SCAN ground state, with core levels and field gradients, in VASP, 2 runs (155 to 156 atoms): 675 to 712 s each on 16 vCPUs (AMD EPYC).", "single points with a core hole in r²SCAN, then LAK, then HSE06, in VASP, 3 runs (155 atoms): 2,536 to 3,123 s each on 16 vCPUs (AMD EPYC, Intel Xeon).", "LAK ground state, with core levels and field gradients, in VASP (155 atoms): 800 s on 16 vCPUs (AMD EPYC).", "HSE06 ground state, with core levels and field gradients, in VASP (155 atoms): 1,992 s on 16 vCPUs (AMD EPYC)."]}